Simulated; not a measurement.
{"what": "The least recoil energy that knocks Cu off a surface, as in sputtering and in the ion step of plasma atomic layer etching", "surface": "bare Cu(100), then modified (added Cl: 12 in the cell, or 11.8 per nm²)", "kick": "It's given to the Cu atom, along the outward normal.", "series": "Other records change the material, its ending, the modifier, its coverage, the kicked atoms or the angle.", "method": "Born–Oppenheimer molecular dynamics in plane-wave PAW DFT, with r²SCAN in VASP, a cutoff of 400 eV and no dipole correction. It has a shifted 2×2 mesh, Gaussian smearing of 0.2 eV, whose free energy it follows, and the PAW files Cl and Cu.", "search": "The kicked atoms are given one common velocity, and the rest start still, at 0 K. Velocity Verlet moves them on VASP's forces, with no thermostat and a time step that keeps each move under about 0.1 Å. As bonds stretch, the electrons are solved again from spin-polarised starts, and a lower state is taken. A trial near the threshold then goes back to about where that state became the lower. The energy that it still gains is added to the outward motion of the kicked atoms and their ligands. A trial ends once the leading atom has turned back, or has come clear, with whatever it carries, by 2.5 Å more than the covalent radii's sum and at least 4 Å, or by 0.8 Å less once it's over the whole slab and pulled by under 0.2 eV/Å. One that does neither in 1.6 ps or 700 steps, or that nears the slab's next image, counts as not leaving. One that is clear counts as leaving if it has energy to spare. That is its kinetic energy along the normal, less the binding that remains and the numerical drift of the total energy, of which a hot molecule, or one with atoms that weren't kicked, is charged only its rise's share. The binding comes from the slab and the fragment calculated apart, each neutral and as it stands. Kicks are tried until one that takes it off and one that doesn't lie within 6%. That assumes that a stronger kick never does less, which can fail where the atom runs into others or can take them with it.", "limits": "This is one site and one direction, and counts only the first flight. What leaves is taken to be neutral, and the electrons stay in their lowest state that was found. Their total spin is free to change, which a real flight may be too quick for, and would then cost more. There are no vibrations, which would spread the threshold, and no spin–orbit coupling, which would lower it for a heavy open-shell atom. It isn't the ion energy at which sputtering begins, since an ion passes on only part of its energy, and that has to be turned outwards.", "check_against_measurements": "Three thresholds in r²SCAN were checked against electron-beam damage. A threshold's largest part is the energy to free an atom, which was checked by 24 elements' cohesive energies, without zero-point or spin–orbit terms. In r²SCAN those are a mean of 0.36 eV (6%) off, and the differences between elements 0.51 eV (25%), of which 94% have the right sign. The three thresholds meet the marks that were set beforehand, but those differences miss theirs, of 20%, so a comparison between elemental solids is rough. Cu's own cohesive energy is 3.86 eV, 10.7% over the measured one (Kittel, 2005). Its bonds to other elements weren't checked.", "slab": "Cu₈₀Cl₁₂, over 101 Å². The slab was cut from the bulk crystal, with 5 atomic layers. The lowest 2 are held at the bulk's places. The modified layer is the lowest, in r²SCAN+rVV10 in our DFT code, of those that learned potentials proposed after 19,645 trial structures. A plasma leaves a layer that is less ordered, and often thicker. Its lattice is r²SCAN+rVV10's, from our DFT code. Its free atoms were relaxed in r²SCAN in VASP, to a largest force of 0.03 eV/Å.", "threshold_in_r²SCAN": {"no_threshold": "The search was stopped unfinished, for want of computing time. A kick of 7.255 eV didn't take the Cu off."}, "the_kicked_atoms": {"about": "In r²SCAN, before the kick. Bonds are judged by distance, up to 1.25 times the covalent radii's sum, but none is counted between a compound's cations, and only one for an H on a non-metal. Bader's charges scatter by about 0.1 e between like atoms.", "kicked_mass_Da": 63.5, "depth_of_the_Cu_under_the_highest_atom_Å": 0.68, "bonds_to_the_rest_Å": {"Cu–Cu": [2.5, 2.6], "Cu–Cl": [2.17, 2.2, 2.38]}, "Bader_charges_e": {"the_kicked_Cu": 0.62, "mean_of_the_atoms_that_hold_it": {"Cl": -0.53, "Cu": 0.58}}}, "frozen_removal_energy": {"about": "The energy to take the kicked atoms far away with every atom frozen, theirs and the slab's, as single points on the r²SCAN structure. The slab and the free atoms are each neutral, and each the lowest that a few starting spins led to. The other methods start from r²SCAN's electronic states, and only rVV10 has long-range dispersion. Nothing relaxes, so it's more than a desorption energy.", "eV": {"r²SCAN": 4.97, "r²SCAN+rVV10": 5.16, "PBEsol": 5.07, "RPBE": 3.8}, "the_methods": "agree that it costs energy", "spread_eV": 1.37, "spread_%_of_r²SCAN's": 27.5, "moments_in_r²SCAN_μB": {"free Cu": 1, "the slab that is left": 0.01}}, "trials_in_r²SCAN": [{"kick_eV": 7.255, "outcome": "CuCl₂ comes clear, but would fall back", "after_fs": 756, "steps_calculated": 209, "highest_rise_Å": 8.33, "kinetic_energy_along_the_normal_eV": 0.24, "binding_that_remains_eV": 0.81, "spare_eV": -0.62, "gained_by_changes_of_spin_state_eV": 0.01, "drift_of_the_total_energy_%_of_the_kick": 1.3}], "tests_of_the_method": {"The frozen removal energy in r²SCAN on a Γ-centred 3×3 mesh": {"eV": 5.01, "difference_eV": 0.04, "difference_%": 0.8}}, "structure": {"about": "In Å, with atoms counted from 0.", "cell": [[10.07, 0.0, 0.0], [0.0, 10.07, 0.0], [0.0, 0.0, 25.8]], "symbols": ["Cu", "Cu", "Cu", "Cu", "Cu", "Cu", "Cu", "Cu", "Cu", "Cu", "Cu", "Cu", "Cu", "Cu", "Cu", "Cu", "Cu", "Cu", "Cu", "Cu", "Cu", "Cu", "Cu", "Cu", "Cu", "Cu", "Cu", "Cu", "Cu", "Cu", "Cu", "Cu", "Cu", "Cu", "Cu", "Cu", "Cu", "Cu", "Cu", "Cu", "Cu", "Cu", "Cu", "Cu", "Cu", "Cu", "Cu", "Cu", "Cu", "Cu", "Cu", "Cu", "Cu", "Cu", "Cu", "Cu", "Cu", "Cu", "Cu", "Cu", "Cu", "Cu", "Cu", "Cu", "Cu", "Cu", "Cu", "Cu", "Cu", "Cu", "Cu", "Cu", "Cu", "Cu", "Cu", "Cu", "Cu", "Cu", "Cu", "Cu", "Cl", "Cl", "Cl", "Cl", "Cl", "Cl", "Cl", "Cl", "Cl", "Cl", "Cl", "Cl"], "positions": [[1.259, 1.259, 2.0], [1.259, 3.776, 2.0], [1.259, 6.294, 2.0], [1.259, 8.811, 2.0], [3.776, 1.259, 2.0], [3.776, 3.776, 2.0], [3.776, 6.294, 2.0], [3.776, 8.811, 2.0], [6.294, 1.259, 2.0], [6.294, 3.776, 2.0], [6.294, 6.294, 2.0], [6.294, 8.811, 2.0], [8.811, 1.259, 2.0], [8.811, 3.776, 2.0], [8.811, 6.294, 2.0], [8.811, 8.811, 2.0], [2.518, 2.518, 3.78], [2.518, 5.035, 3.78], [2.518, 7.552, 3.78], [2.518, 0.0, 3.78], [5.035, 2.518, 3.78], [5.035, 5.035, 3.78], [5.035, 7.552, 3.78], [5.035, 0.0, 3.78], [7.552, 2.518, 3.78], [7.552, 5.035, 3.78], [7.552, 7.552, 3.78], [7.552, 0.0, 3.78], [0.0, 2.518, 3.78], [0.0, 5.035, 3.78], [0.0, 7.552, 3.78], [0.0, 0.0, 3.78], [3.765, 3.779, 5.583], [3.774, 6.281, 5.582], [3.794, 8.801, 5.568], [3.789, 1.273, 5.571], [6.296, 3.778, 5.579], [6.29, 6.301, 5.586], [6.316, 8.812, 5.584], [6.309, 1.259, 5.588], [8.804, 3.777, 5.583], [8.805, 6.292, 5.578], [8.82, 8.827, 5.595], [8.82, 1.258, 5.597], [1.245, 3.774, 5.589], [1.254, 6.289, 5.589], [1.249, 8.807, 5.581], [1.249, 1.265, 5.588], [5.014, 5.037, 7.391], [5.022, 7.571, 7.387], [5.087, -0.002, 7.377], [5.019, 2.516, 7.357], [7.545, 5.037, 7.37], [7.55, 7.577, 7.409], [7.589, 0.016, 7.435], [7.535, 2.501, 7.428], [-0.002, 5.04, 7.417], [-0.014, 7.559, 7.369], [0.017, 0.009, 7.467], [-0.04, 2.536, 7.404], [2.488, 5.019, 7.416], [2.518, 7.529, 7.369], [2.615, -0.022, 7.246], [2.497, 2.527, 7.392], [6.276, 6.299, 9.159], [6.252, 8.837, 9.214], [6.153, 1.303, 9.208], [6.263, 3.797, 9.159], [8.786, 6.304, 9.168], [8.864, 8.784, 9.229], [8.821, 1.269, 9.26], [8.782, 3.776, 9.214], [1.213, 6.43, 9.197], [3.709, 8.859, 9.21], [2.141, 2.41, 13.206], [1.217, 3.735, 9.211], [3.753, 6.32, 9.179], [2.808, 10.147, 13.828], [0.404, 0.479, 13.117], [3.77, 3.7, 9.169], [-0.701, -0.015, 11.101], [1.295, 8.661, 13.818], [2.504, 2.91, 10.903], [7.426, 2.654, 10.825], [11.886, 10.363, 9.241], [9.972, 5.112, 10.805], [2.518, 7.452, 10.774], [5.024, 5.077, 10.785], [-0.012, 2.608, 13.45], [7.422, 7.467, 10.817], [4.124, 11.817, 13.881], [5.026, 10.095, 10.751]], "held_atoms": [0, 1, 2, 3, 4, 5, 6, 7, 8, 9, 10, 11, 12, 13, 14, 15, 16, 17, 18, 19, 20, 21, 22, 23, 24, 25, 26, 27, 28, 29, 30, 31], "kicked_atoms": [74], "direction_of_the_kick": [0, 0, 1], "moves_of_over_0.2_Å_by_the_end_of_the_trial_at_7.255_eV": {"Cu 66": [0.16, -0.05, -0.17], "Cu 70": [0.09, -0.08, -0.17], "Cu 74": [-2.31, -3.46, 8.33], "Cu 75": [0.14, -0.01, 0.29], "Cu 77": [-1.97, 0.5, 1.91], "Cu 78": [2.21, 1.21, 1.02], "Cu 79": [0.14, -0.06, 0.3], "Cl 80": [2.99, -0.32, 2.37], "Cl 81": [0.82, 4.33, 2.04], "Cl 82": [0.34, 0.05, 0.36], "Cl 83": [0.71, -0.43, 0.11], "Cl 84": [-0.36, 0.18, 0.17], "Cl 87": [0.67, -0.14, 0.11], "Cl 88": [-0.48, -4.28, 10.04], "Cl 89": [0.43, 0.44, 0.04], "Cl 90": [-4.48, -2.76, 5.41], "Cl 91": [0.01, 0.15, -0.2]}}, "run_times": ["r²SCAN relaxation in VASP, 2 runs (92 atoms): 2,236 to 3,797 s each on 32 vCPUs (AMD EPYC, Intel Xeon).", "single point in VASP (r²SCAN), 5 runs (89 to 92 atoms): 445 to 1,850 s each on 32 vCPUs (AMD EPYC, Intel Xeon).", "single points of a free atom or molecule in VASP, in several spin states (r²SCAN), 2 runs (1 to 3 atoms): 79 to 174 s each on 16 vCPUs (AMD EPYC).", "a leg of a r²SCAN trajectory in VASP, 17 runs (92 atoms): 4,587 to 13,221 s each on 32 vCPUs (AMD EPYC, Intel Xeon).", "single points in VASP (r²SCAN, r²SCAN+rVV10, PBEsol, RPBE), 2 runs (91 to 92 atoms): 721 to 795 s each on 32 vCPUs (AMD EPYC, Intel Xeon).", "single points of a free atom or molecule in VASP, in several spin states (r²SCAN, r²SCAN+rVV10, PBEsol, RPBE) (1 atoms): 105 s on 16 vCPUs (AMD EPYC).", "r²SCAN single point in VASP, with Bader's charges by critic2 (92 atoms): 521 s on 32 vCPUs (Intel Xeon)."]}